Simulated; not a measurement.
{"property": "capture of carriers at a defect's level", "host": "Hf₀.₅Zr₀.₅O₂ in hafnia's polar orthorhombic form, with Hf and Zr in alternate (001) planes", "formula": "HfZrO4", "space_group": "Pc", "defect": "Ti on a site of Hf next to Y on a site of Zr", "symbol": "Ti_Hf–Y_Zr", "level": "(+1/0)", "series": ["Capture at the levels of Ti_Hf–Y_Zr in Hf₀.₅Zr₀.₅O₂ in hafnia's polar orthorhombic form, with Hf and Zr in alternate (001) planes", "Capture at the (+1/0) level of Ti_Hf in Hf₀.₅Zr₀.₅O₂ in hafnia's polar orthorhombic form, with Hf and Zr in alternate (001) planes, alone and with a neighbouring defect", "Capture at the (+1/0) level of Y_Zr in Hf₀.₅Zr₀.₅O₂ in hafnia's polar orthorhombic form, with Hf and Zr in alternate (001) planes, alone and with a neighbouring defect"], "method": "Every value is calculated by DFT, and not measured, in our plane-wave PAW DFT code. Each is under its method's name: the screened hybrid HSE06; DD-r²SCAN, which is r²SCAN with a share of 1/ε∞ = 0.205 of unscreened exact exchange; the middle-range hybrid HISS; or plain r²SCAN, whose gap is too narrow. The cell has 144 sites, on r²SCAN's lattice, with one mean-value k-point and smooth cutoffs centred on 510 eV (HSE06 and HISS) and 540 eV (DD-r²SCAN and r²SCAN). Each charge's start came from a search of many sites, shapes and spins in r²SCAN and HSE06, on an earlier build. HSE06 relaxed those starts. To find two states that a downhill path joins, one charge's structure is then given the other charge and relaxed. Each method relaxed both states at those spins, and followed each along the line through the minima, with closed shells kept unpolarised. Lower electronic states were searched for at both minima's structures, and not at the other points. The points take a looser SCF tolerance than the default, which moved a test's energy by under 0.2 meV. Where the carrier leaves its orbital on the defect, the difference of the two curves is extended as a straight line. Levels have Kumagai and Oba's correction (Phys. Rev. B 89, 195205), and count from that method's own band edges. The ions beyond the cell are added, as a second vibration that a point charge displaces, to the relaxation energies, Huang–Rhys factors, light, barriers and cross-sections. Cross-sections follow Alkauskas, Yan and Van de Walle (Phys. Rev. B 90, 075202), on each method's anharmonic curves. All take HSE06's electron–phonon coupling with the bands within 26 meV of the edge, uncorrected for the cell's charge, and a point charge's Sommerfeld factor at HSE06's harmonic mean mass. That analysis is by our own code. There is no spin–orbit coupling, dispersion term, vibrational entropy or narrowing of the gap by vibrations.", "lab_check": {"result": "This kind missed most of the marks that were set before it was compared with measurements. Only its levels passed. The figures are HSE06's, mostly for Si, Ge and GaN, and no gate oxide or silicon nitride was checked.", "levels": "Passed in HSE06 and DD-r²SCAN, and missed in the other two. 55 of 57 were found, and missed by 0.13 eV on average (10% of the gap), and by up to 0.67. DD-r²SCAN's missed by 0.13, HISS's by 0.18 and r²SCAN's by 0.28. Differences within a host missed by 0.14 eV, which is 90% of their mean size, though those over 0.2 eV had the right sign in 93% of pairs. The only three in oxides (Ga₂O₃ and ZnO) were all about 0.4 eV too shallow (34 to 71% of their depth). HSE06's gaps of GaN and AlN are 8% too narrow, and the other hybrids' 5 to 16% too wide. Oxides' gaps may be further off.", "relaxation_energies": "Missed. 20 were too large by 0.17 eV on average (53% of the measured mean), as an offset and not a factor, and the other hybrids' were larger still. In GaN about 0.07 eV of that comes from how the measured ones are defined. Changes within a host were good to 28%, and those over 0.1 eV had the right sign in 96% of pairs. Ten phonon energies were 37% too low, largely as they leave out the ions beyond the cell.", "light": "Missed. All 16 energies were too low, by 0.45 eV on average (17%; DD-r²SCAN's missed by 12% and HISS's by 11%) and by up to 1.3 in ZnO, though changes over 0.2 eV within a host all had the right sign. Ten widths in GaN were within 11% on average, but their order was unreliable.", "cross_sections": "Missed badly. 30 of 44 got a value. The 16 that release under three times their relaxation energy were off by a median factor of 10, and by up to 10⁵. The other 14 were off by a median factor of about 6,000, and by up to 10¹⁰ or more, nearly all too low, as were all 7 at attractive centres.", "barriers": "Missed. The cross-sections' own had a value for only 11, which missed by 0.02 eV on average, or as much as their size. Of the 16 classical barriers on the curves, 8 were under 0.1 eV, and the rest were 0.12 to 2.3 eV. So a high barrier or a small cross-section here doesn't show that the real capture is slow."}, "known_error": "A random sample, of 69 levels of 25 defects, was repeated in HSE06 in a cell about twice as large, at one k-point. In gaps over 2 eV the levels moved by 0.3% of the gap on average, the relaxation energies by 1.5% of their mean and the barriers by 5% of theirs. In narrower gaps those were 1.3%, 7% and 27%, the last mostly in a few cases. Cross-sections typically moved under twofold, but at worst by over 10⁵ (in Ge). By the later, fuller set of those repeats, about one in nine distances between the minima, and one in seven Huang–Rhys factors, moved by 10% or more. Searching 26 crossings in all coordinates changed their barriers by about 20% of their mean, and lowered 5 by over 0.1 eV. In a small cell, VASP's HSE06 repeated 172 sums of the two relaxation energies to 0.3% of their mean in the wider gaps, and to 0.5% in the narrower. In one more it ended in another electronic state, and was 55% higher. A barrier that rests on an extended curve is rough. Searching 61 defects again, with three times the random moves, found a lower state at 7 of their 183 stable charges (4%).", "definitions": "Q is the mass-weighted distance along the straight line from the higher charge's minimum (x = 0) to the lower's (x = 1). A charge's relaxation energy is its energy at the other's structure above its own minimum. Its phonon energy is from the cell's curvature along Q about that minimum, and its Huang–Rhys factor counts the phonons in its relaxation. A barrier on the curves is the least classical energy at which the two states meet, with the carrier at its band's edge. Tunnelling or a crossing off the line can make a real activation energy far lower, and a repulsive centre's field adds to it. Marcus's is (released − λ)²/4λ, for the mean relaxation energy λ, where the two are within twofold. A capture is inverted if it releases more than the final charge's relaxation energy. Light's energies are vertical ones, between the level and that band's edge. They're given where they lie in the gap and both charges keep the carrier on the defect, and don't show that it glows. A width is at half height, for a Gaussian. It takes one vibration along the line for all those in the cell, and so is narrower than they would give wherever soft and stiff ones both take part. A cross-section is for direct capture by many phonons alone, into one final structure, and is the coefficient over √(3kT/m), with the density-of-states mass. It leaves out capture through excited or hydrogen-like states, other vibrations, Auger capture and light, so a real one can be far larger. The carrier is taken to be in its band, though many oxides trap holes by themselves. A host's atom between the sites, with an empty site beside it, has sometimes just swung aside by about 1 Å, with its bonds whole. A small v is a vacancy.", "notes_with_values_in_HSE06_unless_they_name_another_method": ["In this host HSE06 traps a hole with no defect, about 0.35 eV from its band's edge. So a defect binds one only by as much as its level is deeper than that.", "Some of these results are doubtful; see the notes after them."], "band_gap_eV": {"HSE06": 5.62, "DD-r²SCAN": 6.33, "HISS": 6.49, "r²SCAN": 4.47}, "level_above_valence_band_eV": {"HSE06": 0.64, "DD-r²SCAN": 1.08, "HISS": 1.26, "r²SCAN": -0.05}, "distance_between_the_minima_u½Å": {"HSE06": 2.7, "DD-r²SCAN": 3.18, "HISS": 3.49, "r²SCAN": 2.28}, "longest_move_of_an_atom_Å": {"HSE06": 0.18, "DD-r²SCAN": 0.18, "HISS": 0.2, "r²SCAN": 0.15}, "part_of_each_relaxation_energy_from_ions_beyond_the_cell_eV": 0.29, "states": [{"charge": 1, "net_spin_μB": 2, "structure_in_HSE06": "One Ti lies on a 7-fold site of Hf, with 7 O at 1.90 to 2.18 Å. One Y lies on a 7-fold site of Zr, with 8 O at 2.15 to 2.98 Å. Those two atoms are 3.42 Å apart.", "relaxation_is_a_rough_one_from_an_extended_curve_in": "HSE06, DD-r²SCAN and r²SCAN", "relaxation_energy_eV": {"HSE06": 1.16, "DD-r²SCAN": 1.31, "HISS": 1.51, "r²SCAN": 0.92}, "phonon_energy_meV": {"HSE06": 33, "DD-r²SCAN": 31, "HISS": 31, "r²SCAN": 30}, "Huang_Rhys_factor": {"HSE06": 30.0, "DD-r²SCAN": 37.0, "HISS": 43.0, "r²SCAN": 25.0}}, {"charge": 0, "net_spin_μB": 1, "structure_in_HSE06": "One Ti lies on a 7-fold site of Hf, with 7 O at 1.93 to 2.29 Å. One Y lies on a 7-fold site of Zr, with 8 O at 2.15 to 3.01 Å. Those two atoms are 3.47 Å apart.", "relaxation_energy_eV": {"HSE06": 1.31, "DD-r²SCAN": 1.32, "HISS": 1.34, "r²SCAN": 1.06}, "phonon_energy_meV": {"HSE06": 35, "DD-r²SCAN": 31, "HISS": 30, "r²SCAN": 37}, "Huang_Rhys_factor": {"HSE06": 32.0, "DD-r²SCAN": 36.0, "HISS": 39.0, "r²SCAN": 25.0}}], "electron_capture": {"reaction": "Ti_Hf–Y_Zr(+1) + e⁻ → Ti_Hf–Y_Zr(0)", "centre": "attractive", "energy_released_eV": {"HSE06": 4.98, "DD-r²SCAN": 5.25, "HISS": 5.24, "r²SCAN": 4.51}, "barrier_rests_on_an_extended_curve_in": "HSE06, DD-r²SCAN, HISS and r²SCAN", "barrier_on_the_curves_eV": {"HSE06": "over 2.5", "DD-r²SCAN": "over 2.5", "HISS": "over 2.5", "r²SCAN": "over 2.5"}, "Marcus's_barrier_eV": {"HSE06": "over 2.5", "DD-r²SCAN": "over 2.5", "HISS": "over 2.5", "r²SCAN": "over 2.5"}, "emitted_light_eV": {"HSE06": 3.67, "DD-r²SCAN": 3.93, "HISS": 3.9, "r²SCAN": 3.45}, "its_width_at_0_K_eV": {"HSE06": 0.57, "DD-r²SCAN": 0.53, "HISS": 0.52, "r²SCAN": 0.52}, "doubts_on_the_cross_section": "In HSE06 the capture releases over three times its relaxation energy, where one vibration gives far too little, and other routes usually take over. An attractive centre often captures much faster through its hydrogen-like states.", "direct_multiphonon_cross_section_at_300_K_cm²": {"HSE06": "under 1e-24", "DD-r²SCAN": "under 1e-24", "HISS": "under 1e-24", "r²SCAN": "under 1e-24"}, "in_HSE06": {"coupling_eV_per_u½Å": 0.007, "coupling_taken_at": "Ti_Hf–Y_Zr(+1)", "Sommerfeld_factor_at_300_K": 9.2}}, "hole_capture": {"reaction": "Ti_Hf–Y_Zr(0) + h⁺ → Ti_Hf–Y_Zr(+1)", "centre": "neutral", "energy_released_eV": {"HSE06": 0.64, "DD-r²SCAN": 1.08, "HISS": 1.26, "r²SCAN": -0.05}, "barrier_rests_on_an_extended_curve_in": "HSE06, DD-r²SCAN and r²SCAN", "barrier_on_the_curves_eV": {"HSE06": 0.07, "DD-r²SCAN": 0.01, "HISS": 0.01}, "Marcus's_barrier_eV": {"HSE06": 0.07, "DD-r²SCAN": 0.01, "HISS": 0.01, "r²SCAN": 0.27}, "absorbed_light_that_frees_the_carrier_eV": {"HSE06": 1.95, "DD-r²SCAN": 2.4, "HISS": 2.6, "r²SCAN": 1.01}, "doubts_on_the_cross_section": "A value over 1.7e-14 cm² passes what s-wave scattering allows at 300 K, so it only shows that the capture is very fast.", "direct_multiphonon_cross_section_at_300_K_cm²": {"HSE06": 2.8e-15, "DD-r²SCAN": 2.8e-14, "HISS": 3e-14, "r²SCAN": 6.7e-19}, "its_range_among_the_hybrids_in_decades": 1.0, "in_HSE06": {"coupling_eV_per_u½Å": 0.037, "coupling_taken_at": "Ti_Hf–Y_Zr(+1)", "Sommerfeld_factor_at_300_K": 1.0, "coefficient_at_300_K_cm³_per_s": 2e-08, "cross_section_cm²": {"150 K": 2.1e-15, "450 K": 3.3e-15}, "its_activation_energy_near_300_K_eV": 0.01}}, "agreement_between_methods": {"the_level_lies": {"in the gap's lower half": "HSE06, DD-r²SCAN and HISS", "outside the gap": "r²SCAN"}, "the_lower_barrier_on_the_curves_is": {"the hole's": "HSE06, DD-r²SCAN, HISS and r²SCAN"}, "the_electron's_capture_is": {"inverted": "HSE06, DD-r²SCAN, HISS and r²SCAN"}, "the_hole's_capture_is": {"not inverted": "HSE06, DD-r²SCAN, HISS and r²SCAN"}, "range_of_λ_among_the_hybrids_as_percent_of_its_mean": 15}, "atoms_in_HSE06": {"orbital_that_takes_the_carrier": "By Löwdin's projections at x = 0.5 and one k-point, which can make like atoms differ, it has 68% on O8 (mostly p) and 7% on O4 (mostly p), and 3% on the half of the atoms that is furthest from the defect.", "bonds_and_near_distances_that_change_most_Å_from_+1_to_0": ["O4–O8 2.43 → 2.62", "Zr1–O8 2.318 → 2.148", "O6–Ti1 2.126 → 2.294", "O8–Zr2 2.191 → 2.027", "O14–Zr2 2.138 → 2.274", "O8–Ti1 2.180 → 2.104", "Zr1–O15 2.063 → 2.132"], "columns": "atom | place at x = 0, in Å from the defect's middle | move to x = 1, in Å | moments at x = 0 and 1, in μB | Bader charges likewise", "nearest_atoms": ["Ti1 | -1.17 -0.13 1.24 | 0.04 0.08 0.12 | -0.03 -0.03 | 2.43 2.43", "Y1 | 1.17 0.13 -1.24 | -0.02 0.00 -0.01 | 0.01 0.01 | 2.28 2.28", "O1 | -0.19 -1.27 0.08 | -0.01 0.03 0.04 | 0.00 0.00 | -1.32 -1.33", "O2 | -2.44 -0.87 2.50 | -0.03 -0.02 -0.01 | 0.02 0.00 | -1.32 -1.33", "O3 | -1.89 1.55 0.54 | 0.04 0.02 0.03 | 0.55 0.47 | -0.97 -1.04", "O4 | 0.28 1.16 0.79 | 0.06 0.03 -0.07 | 0.45 0.47 | -1.08 -1.07", "O5 | 0.10 -1.23 2.53 | 0.00 -0.02 0.02 | 0.00 0.00 | -1.35 -1.35", "O6 | -2.73 -0.91 0.02 | -0.04 -0.02 -0.02 | 0.01 0.01 | -1.35 -1.35", "O7 | 2.05 1.90 -2.09 | -0.01 0.00 0.01 | 0.00 0.00 | -1.38 -1.38", "O8 | -0.71 1.07 3.00 | 0.02 -0.05 0.11 | 0.78 0.00 | -0.82 -1.32", "O9 | 2.56 -0.98 0.07 | 0.00 0.01 -0.01 | 0.00 0.00 | -1.40 -1.40", "O10 | -0.65 1.16 -2.09 | -0.01 0.01 -0.02 | 0.00 0.00 | -1.36 -1.36", "O11 | 0.03 -1.34 -2.56 | -0.01 0.00 0.00 | 0.00 0.00 | -1.40 -1.41", "O12 | 2.78 -0.97 -2.57 | 0.00 0.00 0.00 | 0.00 0.00 | -1.39 -1.39", "Zr1 | 1.20 0.05 3.84 | -0.07 0.06 -0.02 | 0.00 0.00 | 2.74 2.74", "Zr2 | -1.56 2.90 3.86 | 0.07 -0.16 -0.04 | 0.01 0.00 | 2.74 2.74", "O13 | 1.93 1.77 3.07 | 0.05 0.03 -0.01 | 0.03 0.01 | -1.35 -1.37", "O14 | -2.78 4.16 5.08 | 0.01 -0.02 0.00 | 0.00 0.00 | -1.38 -1.39", "O15 | 2.51 -0.92 5.11 | -0.01 0.01 -0.01 | 0.00 0.00 | -1.38 -1.39"]}, "curves_in_HSE06": {"columns": "x | Q in u½Å | the cell's energy in eV above its own minimum, of Ti_Hf–Y_Zr(+1) | of Ti_Hf–Y_Zr(0). Brackets mark a point that the curve leaves out, as one charge's electrons are changing their state there or before it, and a dash one that wasn't obtained.", "points": ["-1.62 | -4.37 | 2.608 | –", "-1.20 | -3.23 | 1.405 | –", "-0.79 | -2.13 | 0.604 | (2.369)", "-0.39 | -1.05 | 0.145 | 1.933", "0.00 | 0.00 | 0.000 | 1.025", "0.25 | 0.68 | 0.059 | 0.585", "0.50 | 1.35 | 0.231 | 0.265", "0.75 | 2.03 | 0.500 | 0.067", "1.00 | 2.70 | (0.737) | 0.000", "1.36 | 3.68 | (0.867) | 0.149", "1.72 | 4.65 | (1.304) | 0.613", "2.08 | 5.62 | (2.077) | 1.415", "2.44 | 6.59 | (3.250) | 2.618"]}, "host_crystal": {"primitive_cell_Å": ["0.0000 5.0511 0.0000", "-0.0077 0.0000 5.0781", "5.2654 0.0000 -0.0080"], "supercell_matrix": [[-2, 1, -1], [1, -2, -1], [-1, -2, 1]], "nearest_image_Å": 12.5, "means_over_directions_in_r²SCAN": {"optical_permittivity": 4.88, "static_permittivity": 23.6, "mean_longitudinal_optical_phonon_meV": 83}, "masses_of_one_band_and_valley_in_HSE06": {"electron": {"density_of_states": 1.8, "harmonic_mean": 1.8}, "hole": {"density_of_states": 2.5, "harmonic_mean": 1.7}}}, "notes_on_the_results": {"notes_with_values_in_HSE06_unless_they_name_another_method": ["The search for starts, in HSE06 or r²SCAN, met a state well under its own lowest Ti_Hf–Y_Zr(+1), at this charge or another, in which the host had rearranged further or another defect had formed. That state wasn't taken as a start.", "The search for starts, in HSE06 or r²SCAN, met a state well under its own lowest Ti_Hf–Y_Zr(0), at this charge or another, in which the host had rearranged further or another defect had formed. That state wasn't taken as a start.", "In r²SCAN the level lies outside the gap, so one of the two charges would give up its carrier to a band.", "With no defect, this host traps two holes in HSE06 as an O–O bond, and this level is little deeper than that, if at all. "]}, "run_times": ["HSE06 relaxation and search for lower electronic states in our DFT code, 3 runs (144 atoms): 35 to 46 s each on one H100.", "HSE06 in our DFT code: both charges' relaxations, the points of both curves, and the searches for lower electronic states (144 atoms): 322 s on one H100.", "HSE06 relaxation of the perfect supercell, and band edges in the primitive cell, in our DFT code (144 atoms): 24 s on one H200.", "HSE06 electron–phonon couplings with the band edges in our DFT code (144 atoms): 120 s on one H100.", "DD-r²SCAN in our DFT code: both charges' relaxations, the points of both curves, and the searches for lower electronic states (144 atoms): 390 s on one H100.", "DD-r²SCAN relaxation of the perfect supercell, and band edges in the primitive cell, in our DFT code (144 atoms): 24 s on one H200.", "HISS in our DFT code: both charges' relaxations, the points of both curves, and the searches for lower electronic states (144 atoms): 471 s on one H100.", "HISS relaxation of the perfect supercell, and band edges in the primitive cell, in our DFT code (144 atoms): 34 s on one H200.", "r²SCAN in our DFT code: both charges' relaxations, the points of both curves, and the searches for lower electronic states (144 atoms): 1,348 s on 32 vCPUs (Intel Xeon 6975P-C).", "r²SCAN relaxation of the perfect supercell, and band edges in the primitive cell, in our DFT code (144 atoms): 17 s on 32 vCPUs (AMD EPYC)."]}